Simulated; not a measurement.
{"property": "formation energy and charge levels of a defect in a 2D semiconductor or insulator", "host": "monolayer WS₂ (2H) under 2% biaxial compression", "formula": "WS2", "defect": "Cr on a site of W", "symbol": "Cr_W", "series": ["Atoms on a site of W, in monolayer WS₂ under 2% biaxial compression, with what is put in changing", "Cr_W in monolayer WS₂, with the biaxial strain changing"], "method": "Plane-wave PAW DFT in our DFT code, on a free-standing monolayer that repeats only in its plane, with no symmetry and no vibrations. r²SCAN+rVV10 made 69 rough relaxations in a cell of 48 sites at one k-point, from different sites, remade bonds, random moves and net spins, and from the lowest neutral shapes among 120 relaxations in a learned potential. The search had no starts from the learned potential PET-MAD. In 3,051 other cases its starts gave a neutral form over 0.1 eV (4% of a typical gap) below the other first starts' in 1.0%, and such a form of another defect in 2.4%. That test covered only neutral states. r²SCAN+rVV10 relaxed the lowest few at each charge in the main cell of 108 sites at Γ, and HSE06, which has no dispersion here, relaxed the lowest few of those, and each charge's shape at the next. r²SCAN+rVV10 also tried HSE06's lowest. rev-vdW-DF2 relaxed only r²SCAN+rVV10's lowest, or failing that HSE06's. Each of these three functionals has its own lattice, which is strained and held. Forces were brought under 0.025 eV/Å. The charges from −2 to +2 were tried. The screened hybrid is a single point on HSE06's structure. It is r²SCAN with a share of exact exchange that follows the sheet's calculated screening, from 7% at short range to 100% at long range. Spin–orbit coupling is only in the values that name it, which are single points with any moment along the normal. Each listed charge's lowest state in the main cell was tested by our DFT code's search for lower electronic states. A charged cell is corrected to a lone defect by our own form of the dielectric-slab correction (after Komsa and others, Phys. Rev. X 4, 031044), with r²SCAN+rVV10's static polarisabilities and the far atoms' potentials.", "lab_check_and_known_error": "This kind missed its lab check for levels, sites and ionisation energies, and passed it for the type of doping. The levels were measured by tunnelling in Mo and W dichalcogenides on substrates, while these sheets are free, and are themselves uncertain by 0.1 to 0.35 eV. With spin–orbit shifts added, HSE06's one-electron levels missed 21 measured depths by 0.30 eV on average (14% of the gap, against a mark of 10%), mostly by being shallower, and ordered 87% of clearly different pairs rightly. Its charge transition levels missed 12 by 0.29 eV (15%), the screened hybrid's by 0.27 (14%), and both ordered only 55% rightly. HSE06 had the measured type of doping in 24 of 26 cases, and the site, shape or spin in 10 of 14, some of them measured on thicker crystals, and two hosts' ionisation energies missed by 3% on average. Before doubtful measurements were set aside those were 25 of 29, 10 of 15 and, for three hosts, 6%. No formation energy was checked against a measurement. In r²SCAN+rVV10, and mostly in Mo and W dichalcogenides, a cell about twice as large moved formation energies and levels by 0.02 eV on average (under 1% of the mean energy or gap), though a shallow carrier's can move by 0.2. In that functional VASP repeated 49 formation energies to 0.02 eV on average (0.7% of their mean size), and 99 levels to under 0.01 eV (0.3% of the gap). In 59 cases from across this kind, a search with three times the starts found an HSE06 state that was over 0.1 eV lower (4% of a typical gap) at 10 of 195 charges, by up to 0.85 eV, though at none in a Mo or W dichalcogenide.", "definitions": "A defect counts as named while its guests stay near their sites and no other atom leaves its own by most of a bond. Other defects of the same atoms, such as swaps, weren't searched in full. Charge transition levels are thermodynamic, between the lowest shapes and spins found at each charge, and include the weakly screened energy of charging a sheet in vacuum. Of the band gaps, only the screened hybrid's and G₀W₀'s have that energy too, so a level just beyond another method's edge (a negative depth) can be inside a free sheet's gap. The screened hybrid's depths can be a few tenths of an eV too large, as its gap is mostly wider than G₀W₀'s and lacks spin–orbit coupling. A substrate or a dielectric would narrow the gap, and make donors and acceptors shallower. A carrier spreads over the cell if its mean weight on the outer half of the atoms is over 60% of that on all. A charge that is only such a carrier isn't counted, and a method that doesn't hold a charge has no value for its levels. A defect that is positive at mid-gap acts as a donor, and one that is negative as an acceptor, while a neutral one may still be a deep trap. There two charges are given where a level lies within 0.1 eV, and a neutral defect's spread carrier counts as given up. The screening length is 2π times the in-plane polarisability. One-electron levels are Kohn–Sham eigenvalues above that method's valence band, aligned by the far atoms with no charge correction. They're among the ten bands on either side of the last filled one, less those that spread over the cell. Without spin or spin–orbit coupling each holds two electrons. HSE06's solid reservoirs have r²SCAN+rVV10's cells, which are scaled to its own minimum unless they hold layers, chains or molecules. In a limit that is rich in one of the host's elements, the monolayer sets the other's, and no further compound is considered. A method in which the monolayer is unstable against its elements has no such limits. Heights count from the bent sheet, and nearest atoms are in Å from the defect's middle, with z along the normal. Moments are Hirshfeld's. A small v is a vacancy.", "notes": ["The functionals differ over magnetic metals, and HSE06 suits them least, so formation energies from metallic Cr are less sure, though the levels don't rest on that. In HSE06, r²SCAN+rVV10 and rev-vdW-DF2 that metal has 3.2, 2.4 and 0.7 μB, and a cohesion of 2.8, 3.7 and 4.3 eV an atom.", "Cr_W(0) has opposed moments in HSE06, which favours them, so it may be a broken-symmetry stand-in for the true spin state. Its largest moment is 1.5 μB there, and 0.0 in r²SCAN+rVV10.", "At the charge +2, r²SCAN+rVV10 didn't hold a further hole at the defect.", "In HSE06 the level to the charge -2 lies well inside the conduction band, and isn't listed."], "host_values": {"lattice_constants_Å": {"HSE06": [3.096], "r²SCAN+rVV10": [3.107], "rev-vdW-DF2": [3.11]}, "bonds_in_HSE06_Å": {"W–S": [2.39]}, "band_gap_eV": {"HSE06": 2.55, "screened hybrid": 3.12, "r²SCAN+rVV10": 2.11, "rev-vdW-DF2": 1.87, "r²SCAN+rVV10 with spin–orbit coupling": 1.76}, "valence_band_from_the_vacuum_eV": {"HSE06": -6.03, "screened hybrid": -6.36, "r²SCAN+rVV10": -5.87, "rev-vdW-DF2": -5.84, "r²SCAN+rVV10 with spin–orbit coupling": -5.65}, "static_screening_length_in_r²SCAN+rVV10_Å": 36.9, "formation_energy_eV_per_formula_unit": {"HSE06": -2.7, "r²SCAN+rVV10": -2.5, "rev-vdW-DF2": -2.45}}, "formation_energy_when_neutral_eV": {"from bcc Cr and bcc W": {"HSE06": 1.57, "r²SCAN+rVV10": 0.72, "rev-vdW-DF2": 0.41}, "on the two limits": "They are lower bounds, since a guest's own compounds with the host's elements may form first, which can raise them by several eV.", "W-rich, with Cr from bcc Cr": {"HSE06": 1.57, "r²SCAN+rVV10": 0.72, "rev-vdW-DF2": 0.41}, "S-rich, with Cr from bcc Cr": {"HSE06": -1.13, "r²SCAN+rVV10": -1.78, "rev-vdW-DF2": -2.04}}, "charge_with_the_Fermi_level_at_mid_gap": {"HSE06": "0", "screened hybrid": "0", "r²SCAN+rVV10": "0", "rev-vdW-DF2": "0"}, "charges_stable_within_the_gap": {"HSE06": [0, -1], "screened hybrid": [0, -1]}, "charge_transition_levels": [{"transition": "(+1/0)", "caution": "Some of these results are doubtful; see the notes after them.", "from_the_vacuum_eV": {"HSE06": -6.27}, "above_the_valence_band_eV": {"HSE06": -0.23}, "below_the_conduction_band_eV": {"HSE06": 2.78}, "notes_on_the_results": {"caution": ["The defect overlaps its images, so this value depends on the cell's size."]}}, {"transition": "(0/-1)", "from_the_vacuum_eV": {"HSE06": -4.15, "screened hybrid": -4.07, "r²SCAN+rVV10": -3.96, "rev-vdW-DF2": -3.86, "r²SCAN+rVV10 with spin–orbit coupling": -3.97}, "above_the_valence_band_eV": {"HSE06": 1.88, "screened hybrid": 2.29, "r²SCAN+rVV10": 1.9, "rev-vdW-DF2": 1.99, "r²SCAN+rVV10 with spin–orbit coupling": 1.69}, "below_the_conduction_band_eV": {"HSE06": 0.67, "screened hybrid": 0.83, "r²SCAN+rVV10": 0.21, "rev-vdW-DF2": -0.11, "r²SCAN+rVV10 with spin–orbit coupling": 0.08}}], "agreement_of_the_methods": "HSE06, r²SCAN+rVV10 and rev-vdW-DF2 agree on the sign of the formation energy from the elements, and span 1.16 eV, or 74% of the largest. HSE06, screened hybrid, r²SCAN+rVV10 and rev-vdW-DF2 agree on its charge at mid-gap. From the vacuum, the 4 functionals' (0/-1) levels span 0.29 eV, or 11% of HSE06's gap.", "states": [{"charge": 1, "method": "HSE06", "net_spin_μB": 1, "structure": "One Cr lies on a site of W, with 6 S at 2.30 (×2) and 2.32 (×4) Å and 6 W at 3.06 (×2), 3.10 (×2) and 3.14 (×2) Å.", "largest_moments_μB": ["Cr 1.67", "W -0.13", "W -0.13", "W -0.12", "W -0.12", "S -0.07", "S -0.07"], "Bader_charges_e": ["Cr +1.17"], "one_electron_levels_in_the_gap_eV": {"HSE06": ["1.63: up, empty, 46% on W, 37% on S, 17% on Cr", "1.82: up, empty, 42% on W, 38% on S, 20% on Cr", "1.89: up, empty, 39% on S, 38% on W, 24% on Cr", "0.25: down, empty, 62% on W, 32% on S, 6% on Cr"]}, "charge_correction_eV": 0.76, "nearest_atoms": ["Cr 0.00 0.00 0.00", "S 0.00 1.70 1.55", "S 0.00 1.70 -1.55", "S 1.50 -0.89 1.53", "S 1.50 -0.90 -1.53", "S -1.50 -0.90 1.53", "S -1.50 -0.90 -1.53", "W -1.55 2.64 0.00", "W 1.54 2.64 0.00", "W -3.10 -0.02 0.00", "W 3.10 -0.03 0.00", "W -1.57 -2.71 0.00", "W 1.57 -2.71 0.00"]}, {"charge": 0, "method": "HSE06", "net_spin_μB": 0, "structure": "One Cr lies on a site of W, with 6 S at 2.31 Å and 6 W at 3.09 Å.", "largest_moments_μB": ["Cr 1.50", "W -0.14", "W -0.14", "W -0.14", "W -0.14", "W -0.14", "W -0.14"], "Bader_charges_e": ["Cr +1.16"], "one_electron_levels_in_the_gap_eV": {"HSE06": ["1.83: up, empty, 49% on W, 35% on S, 16% on Cr", "1.99 (×2): up, empty, 39% on S, 36% on W, 24% on Cr"], "r²SCAN+rVV10 with spin–orbit coupling": ["1.53 (×2): empty", "1.63 (×2): empty", "1.72 (×2): empty"]}, "nearest_atoms": ["Cr 0.00 0.00 0.00", "S 0.00 1.73 -1.53", "S 1.50 -0.86 1.53", "S 0.00 1.73 1.53", "S 1.50 -0.86 -1.53", "S -1.50 -0.86 -1.53", "S -1.50 -0.86 1.53", "W 1.55 -2.68 0.00", "W -3.09 0.00 0.00", "W -1.55 -2.68 0.00", "W -1.54 2.68 0.00", "W 3.09 0.00 0.00", "W 1.54 2.68 0.00"]}, {"charge": -1, "method": "HSE06", "net_spin_μB": 1, "structure": "One Cr lies 0.13 Å sideways from a site of W, with 6 S at 2.28 (×2) and 2.33 (×4) Å and 6 W at 3.00 (×2), 3.08 (×2) and 3.24 (×2) Å.", "largest_moments_μB": ["Cr 1.70", "W -0.12", "W -0.12", "W -0.11", "W -0.10", "S -0.05", "S -0.05"], "Bader_charges_e": ["Cr +1.21"], "one_electron_levels_in_the_gap_eV": {"HSE06": ["1.10: up, filled, 48% on W, 38% on S, 13% on Cr", "2.14: up, empty, 43% on W, 37% on S, 21% on Cr", "2.41: up, empty, 44% on S, 37% on W, 20% on Cr", "0.02: down, filled, 55% on W, 35% on S, 10% on Cr", "0.16: down, filled, 62% on W, 31% on S, 7% on Cr", "0.41: down, filled, 57% on W, 35% on S, 8% on Cr"], "r²SCAN+rVV10 with spin–orbit coupling": ["0.24: filled", "1.12: filled", "1.61: empty"]}, "charge_correction_eV": 0.82, "nearest_atoms": ["Cr 0.00 0.00 0.00", "S 0.14 1.76 1.52", "S 0.14 1.76 -1.52", "S 1.59 -0.76 -1.52", "S 1.59 -0.76 1.52", "S -1.44 -0.83 1.56", "S -1.44 -0.83 -1.56", "W -3.00 0.05 0.00", "W -1.46 -2.62 0.00", "W 1.66 -2.59 0.00", "W -1.41 2.73 0.00", "W 3.24 0.11 0.00", "W 1.72 2.75 0.00"]}], "run_times": ["r²SCAN+rVV10 single point in our DFT code (48 atoms): 15 s on 4 vCPUs (AMD EPYC).", "r²SCAN+rVV10 rough relaxations of the search, up to eight in turn, in our DFT code, 17 runs (48 atoms): 61 to 1,528 s each on 4 vCPUs (AMD EPYC 9755).", "relaxations with a learned potential, and not DFT (48 atoms): 5 s on one shared H100.", "r²SCAN+rVV10 single point in our DFT code, 5 runs (108 atoms): 39 to 220 s each on 16 vCPUs (AMD EPYC 9755, Intel Xeon).", "r²SCAN+rVV10 relaxation in our DFT code, 6 runs (108 atoms): 70 to 292 s each on 16 vCPUs (AMD EPYC 9755).", "HSE06 single point in our DFT code (108 atoms): 9 s on one H200.", "HSE06 relaxation in our DFT code, 9 runs (108 atoms): 11 to 29 s each on one H100.", "HSE06 search for a lower electronic state in our DFT code, 5 runs (108 atoms): 33 to 54 s each on one H100.", "screened hybrid single point in our DFT code (108 atoms): 482 s on 16 vCPUs (AMD EPYC).", "screened hybrid single point with a search for a lower electronic state in our DFT code, 4 runs (108 atoms): 67 to 91 s each on one H100.", "rev-vdW-DF2 single point in our DFT code (108 atoms): 51 s on 16 vCPUs (AMD EPYC 9755).", "rev-vdW-DF2 relaxation with a search for a lower electronic state in our DFT code, 4 runs (108 atoms): 66 to 250 s each on 16 vCPUs (AMD EPYC 9755).", "r²SCAN+rVV10 search for a lower electronic state in our DFT code, 3 runs (108 atoms): 378 to 518 s each on 16 vCPUs (AMD EPYC 9755).", "r²SCAN+rVV10 spin–orbit single point in our DFT code (108 atoms): 10 s on one H100.", "r²SCAN+rVV10 spin–orbit single point with a search for a lower electronic state in our DFT code, 3 runs (108 atoms): 15 to 27 s each on one H100."]}